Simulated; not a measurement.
{"formula": "YAg7Al5", "space_group": "Imm2", "property": "electric field gradients and quadrupole couplings", "method": {"name": "r²SCAN", "program": "dft", "known_error": "In our tests on 74 crystals, 83 quadrupole couplings of various elements lay typically 10% from the measured ones, and within 25% four times in five, though small ones can be far off."}, "notes": ["The gradients are for atoms at rest. Vzz is the tensor's principal value of largest size. A coupling is the size of eQVzz/h, for the isotope's tabulated quadrupole moment Q (Stone, IAEA, INDC(NDS)-0833, 2021). A site's number counts its element's sites in the structure's order."], "caution": "Some of these results are doubtful; see the notes after them.", "structure": {"cell": {"a": 5.354, "b": 9.263, "c": 9.129}, "sites": [["Y", "2a", 0, 0, 0], ["Ag", "2a", 0, 0, 0.3362], ["Ag", "2a", 0, 0, 0.6521], ["Ag", "2b", 0, 0.5, 0.2781], ["Ag", "4d", 0, 0.2939, 0.5061], ["Ag", "4d", 0, 0.3446, 0.9951], ["Al", "2b", 0, 0.5, 0.7237], ["Al", "8e", 0.2488, 0.2547, 0.252]], "relaxed_in": "r²SCAN", "starting_structure": "a calculated one from the Open Quantum Materials Database"}, "values": {"sites": {"Y": {"Vzz_1e21_V_per_m2": 1.25, "asymmetry": 0.21}, "Ag1": {"Vzz_1e21_V_per_m2": -1.42, "asymmetry": 0.38}, "Ag2": {"Vzz_1e21_V_per_m2": -1.02, "asymmetry": 0.87}, "Ag3": {"Vzz_1e21_V_per_m2": 0.87, "asymmetry": 0.6}, "Ag4": {"Vzz_1e21_V_per_m2": 3.53, "asymmetry": 0.34}, "Ag5": {"Vzz_1e21_V_per_m2": -1.49, "asymmetry": 0.15}, "Al1": {"Vzz_1e21_V_per_m2": -0.34, "asymmetry": 0.89, "Vzz_axis": "along b", "isotope": "27Al", "quadrupole_coupling_size_MHz": 1.21, "highest_NQR_line_MHz": 0.326}, "Al2": {"Vzz_1e21_V_per_m2": -0.72, "asymmetry": 0.82, "Vzz_axis": "at 43° to its shortest bond (to Ag)", "isotope": "27Al", "quadrupole_coupling_size_MHz": 2.54, "highest_NQR_line_MHz": 0.691}}}, "ground_state": {"method": "r²SCAN", "program": "dft", "energy_above_hull_meV_per_atom": 0, "magnetic_order": "none"}, "notes_on_the_results": {"notes": ["By Löwdin's projections, Al1's p orbital along the axis of Vzz holds 0.75 electrons, and the two across it 0.92 each on average; Al2's p orbital along the axis of Vzz holds 0.92 electrons, and the two across it 0.91 each on average. These counts move charge from anions to cations, so they compare only between sites with like neighbours, and to about 0.03 electron. In our tests an imbalance of under 0.2 electron followed the gradient poorly.", "At Y, Ag1, Ag2, Ag3, Ag4 and Ag5, a coarser mesh of k-points may change the gradient by up to a quarter, or by 0.04 × 10²¹ V/m² where it is small.", "Where the asymmetry is near 1, Vzz's sign and axis say little."]}, "run_times": {"this_property": ["r²SCAN single point with electric field gradients, 2 runs (13 atoms): 16 s (384 k-points) and 28 s (864 k-points) on 16 vCPUs (AMD EPYC).", "r²SCAN single point (13 atoms, 384 k-points): 18 s on 16 vCPUs (AMD EPYC).", "Together these used 17 vCPU-minutes."]}}